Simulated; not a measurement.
{"formula": "Y4ZnIn", "space_group": "P4/mmm", "property": "electric field gradients and quadrupole couplings", "method": {"name": "r²SCAN", "program": "dft", "known_error": "In our tests on 74 crystals, none a known magnet or with a U, 83 quadrupole couplings lay typically 10% from the measured ones, but small ones can be far off, and in four salts with nearly degenerate d orbitals Fe's Mössbauer splittings were mostly 1.6 to 3 times too large."}, "notes": ["The gradients are for atoms at rest. Vzz is the tensor's principal value of largest size. A coupling is the size of eQVzz/h, for the isotope's tabulated quadrupole moment Q (Stone, IAEA, INDC(NDS)-0833, 2021). A site's number counts its element's sites in the structure's order.", "Spin–orbit coupling is left out, which can move the gradients at and beside In. In our tests it moved some heavy elements' by next to nothing, and Bi's in Bi₂Se₃ by over half.", "The gradients are those of the magnetic state, whose order, uneven filling of the orbitals or slight distortion can give a site a gradient or an asymmetry that the structure's symmetry forbids. Where it makes a site's atoms differ, the largest is given. An NQR line leaves out the hyperfine field of that order, which would split it.", "The remaining notes are on the crystal's structure and ground state.", "r²SCAN can give a metal moments that are too large, or that the real one lacks, and can choose the wrong order."], "caution": "Some of these results are doubtful; see the notes after them.", "values": {"sites": {"Y1": {"Vzz_1e21_V_per_m2": 0.11, "asymmetry": 0.0}, "Y2": {"Vzz_1e21_V_per_m2": 2.96, "asymmetry": 0.0}, "Zn": {"Vzz_1e21_V_per_m2": -0.81, "asymmetry": 0.0, "isotope": "67Zn", "quadrupole_coupling_size_MHz": 2.38, "highest_NQR_line_MHz": 0.713}, "In": {"Vzz_1e21_V_per_m2": -7.79, "asymmetry": 0.0, "Vzz_axis": "along c", "isotope": "115In", "quadrupole_coupling_size_MHz": 145, "highest_NQR_line_MHz": 24.2}}}, "structure": {"cell": {"a": 3.666, "c": 12.418}, "sites": [["Y", "2g", 0, 0, 0.3412], ["Y", "2h", 0.5, 0.5, 0.1399], ["Zn", "1a", 0, 0, 0], ["In", "1d", 0.5, 0.5, 0.5]], "relaxed_in": "r²SCAN", "starting_structure": "a calculated one from the Alexandria database"}, "ground_state": {"method": "r²SCAN", "program": "dft", "energy_above_hull_meV_per_atom": 53, "magnetic_order": "antiferromagnetic"}, "notes_on_the_results": {"notes": ["By Löwdin's projections, In's p orbital along the axis of Vzz holds 0.96 electrons, and the two across it 0.77 each on average. These counts move charge from anions to cations, so they compare only between sites with like neighbours, and to about 0.03 electron. In our tests an imbalance of under 0.2 electron followed the gradient poorly.", "At Y1, Y2 and Zn, a coarser mesh of k-points may change the gradient by up to a quarter, or by 0.04 × 10²¹ V/m² where it is small."]}, "run_times": {"this_property": ["r²SCAN single point with electric field gradients, 2 runs (6 atoms, spin-polarised): 41 s (1,152 k-points) and 83 s (2,420 k-points) on 16 vCPUs (AMD EPYC).", "r²SCAN single point (6 atoms, 512 k-points, spin-polarised): 81 s on 4 vCPUs (AMD EPYC).", "Together these used 38 vCPU-minutes."]}}